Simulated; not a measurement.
{"step": "Mo(C6H6)2* + O* → Mo(cyclo[CCHCHCHCHCH])(C6H6)* + OH*", "abbreviations": {"C6H6": "benzene, C6H6"}, "face": "Mo(111)", "about": "Part of a network of reactions for the thermal atomic layer deposition of Mo on itself. The slab was cut from the crystal at rev-vdW-DF2's lattice (a = 3.149 Å), and is 9.7 Å thick, with its lowest 50% of atoms held. In rev-vdW-DF2 its surface energy is 8% above that of the lowest face that was tried, (110). In rev-vdW-DF2's tests of this slab with Cl, CO and an adatom, a finer k-mesh than the energies' moved an energy of adsorption by up to 0.03 eV (1.5%), a wider cell (where the site was the same) by 0.010 eV (0.6%), and more held layers by 0.06 eV (3.7%), where the percentages are of those energies' mean size.", "method": "Plane-wave PAW DFT in our DFT code. rev-vdW-DF2 made the structures and vibrations, from starts that learned potentials proposed, and r²SCAN+rVV10, optB88-vdW and RPBE are single points on those structures. optB88-vdW is close kin to rev-vdW-DF2, so their agreement shows little, and RPBE has no dispersion, so it binds large fragments too weakly. A star marks what is adsorbed. Each fragment is alone in its cell on a clean face, where a film that grows is crowded and rough. Energies are electronic, with no zero-point energy unless they say so. The slab is Mo108, with its lowest 54 atoms held, in a cell of 1.55 nm² by 30 Å, with a dipole correction. Its k-mesh is 2×2 shifted for structures and 2×2 shifted for energies, which are extrapolated from a Gaussian smearing of 0.2 eV. Each energy had a search for lower electronic states. rev-vdW-DF2's also tested for a magnet, and the other methods have spin only where it found one. Wavenumbers are with the slab held still, so by the reduced mass the stretch of a bond to one of its atoms is too low, by up to about half where that atom is much the lighter. Reactants and products are each at their lowest found, and apart, from runs that aren't among those timed here. For a metal complex that any cycle doses, a whole silane, H2, O2, O3 and N2O, that is only among the forms in which it lands from the gas. Atoms count as bonded within 1.22 times the sum of their covalent radii plus 0.1 Å, and hollows of different stacking aren't told apart.", "search": "The learned potential PET-MAD began 18 scans and 40 guesses with the bonds half made, and refined the lowest, which it also tried at 24 other places. Another learned potential climbed from 32 copies of the lowest tops. DFT tried 3 of the lowest paths, and a lower one may exist. Moves between sites and conformers are taken to be faster than the step. One calculator jumped between all these structures, which is the likely cause of any warning on its trajectory's energy.", "known_errors": ["Against 15 barriers of small molecules on Ru, Rh, Ir and NiAl, derived from measurements (three are those of functionals that match molecular beams, one of them RPBE), the mean absolute error was 0.41 eV (46% of the mean size) in rev-vdW-DF2, 0.50 (55%) in r²SCAN+rVV10, 0.35 (39%) in optB88-vdW and 0.16 (18%) in RPBE. On average rev-vdW-DF2 put the 7 from the gas 0.56 eV (77%) too low, the 5 splittings on the surface 0.29 eV (31%) too low and the 3 recombinations 0.28 eV (22%) too high. In rev-vdW-DF2, 29 differences between them of over 0.2 eV (0.87 on average) were 58% off, and 86% had the right sign. So rev-vdW-DF2 missed our pass mark (0.2 eV and 25%, with differences under 50% off and 85% right in sign). RPBE met it. Trends between faces are barely tested. No measured case had a halogen, a precursor or a large ligand, or was on Mo or a silicide.", "In all 26 whole reactions that were checked against tabulated enthalpies (of metal halides, carbonyls and RuO₄), all four methods put the way from the gaseous precursor to the film too far uphill, by a mean 1.6 to 1.9 eV a molecule (47% to 57% of the mean size). Their spread doesn't show this error, and how it's shared among the steps is unknown.", "A random 162 steps were searched again on PET-MAD alone, about three times as hard and from another seed. In rev-vdW-DF2 its top was over 0.1 eV lower (about 14% of a typical barrier) in 24, and that much higher in 11. Only 10 of the lower ones were converged saddles that lead to the products, and those were at most 0.5 eV lower.", "As a test of the program alone, VASP made r²SCAN+rVV10 single points on the same structures for 1099 steps of smaller fragments without spin. Its barriers differed from our DFT code's by a mean 0.004 eV (0.6% of their mean size), and by at most 0.03."], "outcome": "The top is a saddle that was converged on DFT's forces, with a negative curvature along its mode. DFT relaxations from its two sides gave the structures before and after it. Those could stop at 0.05 eV/Å, so either may be a shelf and no true minimum.", "top_above_the_reactants_eV": {"rev-vdW-DF2": 0.87, "r²SCAN+rVV10": 0.88, "optB88-vdW": 0.91, "RPBE": 0.86, "range": "0.05 eV, 6% of their mean size (0.04 eV without RPBE)"}, "reaction_energy_eV": {"rev-vdW-DF2": -3.29, "r²SCAN+rVV10": -3.54, "optB88-vdW": -3.15, "RPBE": -2.52, "range": "1.02 eV, 33% of their mean size (0.39 eV without RPBE)", "signs": "agree"}, "rates": {"about": "By transition-state theory, at kT/h over the highest in free energy of the top and the two sides, with no tunnelling, diffusion or count of equivalent paths. Where two fragments meet, a constant is per site, and is to be multiplied by both coverages. The adsorbate's atoms vibrate harmonically on a rigid slab, with imaginary modes and those under 50 cm⁻¹ raised to that, which understates the entropy of what is loosely bound.", "°C": [200, 300, 400], "forward": {"rev-vdW-DF2_zero_point_change_to_the_top_eV": -0.14, "rev-vdW-DF2_prefactor_over_the_top_at_300_°C_per_s": "3.8e+12", "log10_rate_constant_per_s": {"rev-vdW-DF2": [4.8, 6.2, 7.2], "r²SCAN+rVV10": [4.7, 6.1, 7.1], "optB88-vdW": [4.3, 5.8, 6.8], "RPBE": [4.8, 6.2, 7.2], "range": [0.5, 0.4, 0.4], "range_without_RPBE": [0.5, 0.4, 0.4]}}, "backward": {"rev-vdW-DF2_zero_point_change_to_the_top_eV": -0.02, "rev-vdW-DF2_prefactor_over_the_top_at_300_°C_per_s": "1.1e+13", "log10_rate_constant_per_s": {"rev-vdW-DF2": [-31.0, -23.4, -18.0], "r²SCAN+rVV10": [-33.8, -25.6, -19.9], "optB88-vdW": [-30.0, -22.5, -17.3], "RPBE": [-22.7, -16.5, -12.2], "range": [11.1, 9.1, 7.7], "range_without_RPBE": [3.8, 3.1, 2.6]}}}, "in_rev-vdW-DF2": {"apart": {"Mo(C6H6)2*": "C to 2 Mo (×2); H to 1 Mo; C to 1 Mo (×2)", "O*": "O to 4 Mo", "Mo(cyclo[CCHCHCHCHCH])(C6H6)*": "Mo to 7 Mo; C to 2 Mo (×4); H to 1 Mo; C to 1 Mo (×5)", "OH*": "O to 2 Mo"}, "along_the_path": {"before": {"eV_against_the_top_on_the_structures_mesh": -0.74, "parting_C22–H23_Å": 1.1, "forming_H23–O26_Å": 2.33, "bonded": "C to 1 Mo (×2); C to 2 Mo (×2); H to 1 Mo; O to 2 Mo"}, "top": {"eV_against_the_top_on_the_structures_mesh": 0.0, "parting_C22–H23_Å": 1.42, "forming_H23–O26_Å": 1.22, "bonded": "C to 1 Mo (×3); C to 2 Mo (×2); H to 1 Mo (×2); O to 2 Mo"}, "after": {"eV_against_the_top_on_the_structures_mesh": -0.25, "parting_C22–H23_Å": 2.1, "forming_H23–O26_Å": 0.99, "bonded": "C to 1 Mo (×3); C to 2 Mo (×2); H to 1 Mo; O to 2 Mo"}}, "at_the_top": {"bonds_to_the_slab_Å": {"C14–Mo(s)": [2.33], "C18–Mo(s)": [2.41, 2.54], "H19–Mo(s)": [2.13], "C20–Mo(s)": [2.28, 2.46], "H21–Mo(s)": [2.15], "C22–Mo(s)": [2.41], "C24–Mo(s)": [2.62], "O26–Mo(s)": [2.02, 2.09]}, "own_bonds_Å": {"Mo1–C2": 2.3, "Mo1–C4": 2.29, "C2–C4": 1.42, "Mo1–C6": 2.29, "C4–C6": 1.43, "Mo1–C8": 2.29, "C6–C8": 1.42, "Mo1–C10": 2.28, "C8–C10": 1.43, "Mo1–C12": 2.29, "C2–C12": 1.42, "C10–C12": 1.43, "Mo1–C14": 2.26, "Mo1–C16": 2.27, "C14–C16": 1.44, "Mo1–C18": 2.38, "C16–C18": 1.46, "Mo1–C20": 2.23, "C18–C20": 1.49, "Mo1–C22": 2.25, "C20–C22": 1.47, "Mo1–C24": 2.29, "C14–C24": 1.46, "C22–C24": 1.45, "H23–O26": 1.22}, "bader_charge_e": -1.49, "bader_charges_e": {"Mo1": 1.08, "C2": -0.11, "C4": -0.12, "C6": -0.11, "C8": -0.1, "C10": -0.12, "C12": -0.11, "C14": -0.29, "C16": -0.17, "C18": -0.28, "C20": -0.38, "C22": -0.4, "C24": -0.19, "O26": -1.12}, "work_function_eV": {"clean": 4.27, "with_it": 3.52}, "d_band_centre_of_the_bonded_atoms_when_clean_eV": -0.13, "largest_move_of_a_slab_atom_Å": 0.12, "wavenumbers_cm-1": "1297i 17 33 42 84 89 113 150 193 208 275 290 304 323 344 361 369 385 392 396 406 411 490 520 569 587 604 605 607 743 767 776 786 816 834 840 854 864 871 893 906 928 939 959 981 987 997 1024 1046 1077 1112 1119 1126 1128 1179 1240 1261 1311 1326 1333 1347 1372 1375 1412 1422 1448 1463 2603 2664 3024 3049 3073 3077 3081 3082 3088 3090 3095", "structure_Å": "Mo1 0.00 0.00 3.65; C2 1.34 -0.56 5.43; H3 2.09 -1.35 5.46; C4 -0.01 -0.84 5.77; H5 -0.30 -1.86 6.05; C6 -1.00 0.18 5.70; H7 -2.04 -0.04 5.96; C8 -0.63 1.48 5.27; H9 -1.39 2.25 5.16; C10 0.72 1.76 4.90; H11 0.98 2.74 4.51; C12 1.71 0.74 4.98; H13 2.74 0.95 4.70; C14 -1.32 -1.30 2.36; H15 -2.07 -1.98 2.78; C16 0.04 -1.74 2.19; H17 0.31 -2.78 2.35; C18 1.03 -0.81 1.66; H19 2.10 -1.04 1.97; C20 0.69 0.63 1.62; H21 1.57 1.34 1.68; C22 -0.69 1.11 1.82; H23 -1.50 2.25 1.59; C24 -1.67 0.09 2.09; H25 -2.70 0.41 2.31; O26 -2.43 2.97 1.24; Mo(s) -1.78 -1.60 0.09; Mo(s) 0.52 -0.32 -0.64; Mo(s) 2.81 -1.64 0.05; Mo(s) 0.49 2.30 0.09; Mo(s) -1.75 3.58 -0.64; Mo(s) -3.94 2.29 0.07"}}, "notes": ["Mo(C6H6)2* is taken as it lands from the gas, with no full bond from its Mo to the slab. A form with one may be much lower, and may be the one in which it lands on another face.", "Whatever has over nine atoms other than H is in a wider cell than the rest. Each energy is taken against its own cell's clean slab."], "doubts": ["Some of these results are doubtful; see the notes after them."], "notes_on_the_results": {"doubts": ["Mo(cyclo[CCHCHCHCHCH])(C6H6)* has a ring that lies on the slab, and holds its Mo by only one carbon, so it's well on the way to splitting."]}, "run_times": ["a search for a fragment's poses with the learned potential PET-MAD (133 atoms): 1,644 s on 16 vCPUs (Intel Xeon).", "a search for a step's saddles with the learned potential PET-MAD (134 atoms): 3,721 s on 16 vCPUs (Intel Xeon).", "rev-vdW-DF2 search for a saddle and its ends in our DFT code, with the learned potential PET-MAD choosing the steps (134 atoms): 4,390 s on 16 vCPUs (AMD EPYC).", "rev-vdW-DF2 relaxation of a slab in our DFT code (108 atoms): 110 s on 16 vCPUs (AMD EPYC).", "rev-vdW-DF2 single point on a slab in our DFT code, with a search for lower electronic states, 3 runs (108 to 134 atoms): 114 to 1,123 s each on 16 vCPUs (AMD EPYC, Intel Xeon).", "r²SCAN+rVV10 single point on a slab in our DFT code, with a search for lower electronic states, 2 runs (108 to 134 atoms): 337 to 1,565 s each on 16 vCPUs (AMD EPYC, Intel Xeon).", "optB88-vdW single point on a slab in our DFT code, with a search for lower electronic states, 2 runs (108 to 134 atoms): 113 to 138 s each on 16 vCPUs (AMD EPYC).", "RPBE single point on a slab in our DFT code, with a search for lower electronic states, 2 runs (108 to 134 atoms): 93 to 159 s each on 16 vCPUs (AMD EPYC, Intel Xeon).", "searches for saddles and their ends with a learned potential, and not DFT (134 atoms): 32 s on one shared H100.", "rev-vdW-DF2 force constants of an adsorbate by finite differences in our DFT code, 5 runs (134 atoms): 2,242 to 5,317 s each on 16 vCPUs (Intel Xeon)."]}